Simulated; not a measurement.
{"formula": "Rb2ReO4", "space_group": "C2/m", "property": "band gap", "method": {"name": "HSE06, without phonons or spin–orbit coupling", "program": "dft", "known_error": "We have no test on such magnets, and in our tests on 44 magnetic insulators of 3d metals HSE06 missed the measured gap by 0.7 eV on average."}, "notes": ["Whether the gap is direct is judged in the zone of the magnetic cell, which is twice as large as the crystal's primitive cell and folds its bands.", "Spin–orbit coupling, which is left out, may change this gap.", "An atomic sphere holds only a third to three quarters of a 4d or 5d ion's spin.", "The remaining notes are on the crystal's structure and ground state.", "r²SCAN can choose the wrong magnetic order, or give one to a crystal that really has none."], "structure": {"cell": {"a": 13.171, "b": 6.303, "c": 7.742, "beta": 117.4}, "sites": [["Rb", "4i", 0.013, 0, 0.2394], ["Rb", "4i", 0.3446, 0, 0.2533], ["Re", "4i", 0.3244, 0, 0.7729], ["O", "4i", 0.1717, 0, 0.6493], ["O", "4i", 0.4176, 0, 0.6635], ["O", "8j", 0.1456, 0.2533, 0.1023]], "relaxed_in": "r²SCAN", "starting_structure": "a calculated one, made by putting other elements into a structure from the Materials Project or the Crystallography Open Database and relaxing it with the learned potential PET-OMat"}, "values": {"band_gap_eV": 2.19, "gap_type": "indirect", "least_direct_gap_eV": 2.29, "band_gap_with_spin_orbit_eV": null, "sizes_of_the_largest_moments_within_atomic_spheres_μB": {"Re": 0.3}}, "ground_state": {"method": "r²SCAN", "program": "dft", "energy_above_hull_meV_per_atom": 23, "band_gap_eV": 1.14, "band_gap_with_spin_orbit_eV": 1.11, "magnetic_order": "antiferromagnetic"}, "notes_on_the_results": {"notes": ["HSE06 with spin–orbit coupling isn't set up here for magnets. The change that the coupling makes in r²SCAN would leave a gap of 2.16 eV, but what it does to this partly filled shell there needn't hold in HSE06."]}, "run_times": {"this_property": ["HSE06 single point with band energies (28 atoms, 18 k-points, bands at 6 k-points, spin-polarised): 60 s on 32 vCPUs (Intel Xeon)."]}}